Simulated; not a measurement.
{"formula": "Mg5IrAu", "space_group": "P4/mmm", "property": "relaxed structure and formation energy", "method": {"name": "r²SCAN", "program": "dft", "known_error": "On alloys and other crystals with few anions or none in our tests, it missed measured formation enthalpies by 0.05 eV per atom and volumes by 1.5% on average. Its competing phases and elements may have used any of our builds. Put on one zero, their energies agreed within 0.13 meV per atom in nine of ten, but about one magnetic run in fifty ended in another state."}, "notes": ["A learned potential took the relaxation's first steps, and DFT finished it. No distortion of lower symmetry was looked for, except any that an order of spins or orbitals brings, so the crystal may be unstable against one.", "The values with spin–orbit coupling rest on a further run, with no atom moved. All the others leave it out.", "The hull is built from a list of measured and predicted phases of these elements, in the same method. Most of those were relaxed by a learned potential and then loosely by DFT, which in a few left the potential's cell as it was.", "In our tests the cohesive energies of 22 transition metals missed by 0.4 eV per atom on average, and a compound carries its elements' errors in proportion.", "The states at the Fermi level are averaged over about 0.1 eV.", "A label such as Mg1 counts that element's sites, in the structure's order.", "The formation energy is relative to hcp Mg, fcc Ir and fcc Au.", "Our list of phases has no other structure of this formula, so none was compared."], "values": {"formation_energy_eV_per_atom": -0.368, "energy_above_hull_meV_per_atom": 51, "cohesive_energy_eV_per_atom": 3.1, "band_gap_eV": 0.0, "states_at_fermi_level_per_eV_per_atom": 0.35, "unenhanced_sommerfeld_coefficient_mJ_per_K2_per_mol_of_atoms": 0.83, "density_g_per_cm3": 6.34, "volume_Å3_per_atom": 19.1, "magnetic_order": "none", "formation_energy_with_spin_orbit_eV_per_atom": -0.364, "band_gap_with_spin_orbit_eV": 0.0, "states_at_fermi_level_with_spin_orbit_per_eV_per_atom": 0.36, "dimensions_of_bonding": 3, "is_polar": false, "nearest_neighbours_Å": {"Mg–Ir": 2.68, "Mg–Mg": 2.81, "Mg–Au": 2.91}, "neighbours": {"Mg1": "8 Mg at 2.91 Å, 4 Au at 3.22 Å and 2 Ir at 3.22 Å", "Mg2": "2 Ir at 2.68 Å, 7 Mg (1 at 2.81, 2 at 2.91 and 4 at 3.22 Å) and 2 Au at 2.91 Å", "Ir": "10 Mg (8 at 2.68 and 2 at 3.22 Å)", "Au": "12 Mg (8 at 2.91 and 4 at 3.22 Å) [distorted cuboctahedron]"}, "lowest_mixture_of_other_formulas": [{"formula": "Mg3Ir", "space_group": "P6_3cm", "share_of_atoms": 0.571, "formation_energy_eV_per_atom": -0.35, "structure_is_from": "the Materials Project"}, {"formula": "Mg2Au", "space_group": "Pnma", "share_of_atoms": 0.429, "formation_energy_eV_per_atom": -0.512}], "energy_above_that_mixture_meV_per_atom": 51}, "structure": {"cell": {"a": 4.555, "c": 6.444}, "sites": [["Mg", "1a", 0, 0, 0], ["Mg", "4i", 0, 0.5, 0.2819], ["Ir", "1b", 0, 0, 0.5], ["Au", "1c", 0.5, 0.5, 0]], "relaxed_in": "r²SCAN", "before_relaxation": {"source": "a calculated one from the Alexandria database", "space_group": "P4/mmm", "cell": {"a": 4.611, "c": 6.461}, "sites": [["Mg", "1a", 0, 0, 0], ["Mg", "4i", 0, 0.5, 0.283], ["Ir", "1b", 0, 0, 0.5], ["Au", "1c", 0.5, 0.5, 0]]}}, "notes_on_the_results": {"notes": ["No lower state came from starting with parallel or opposed spins."]}, "run_times": {"relaxation_and_ground_state": ["The learned potential PET-MAD, first guess at the structure, which DFT may not use (7 atoms): 9 s on 4 vCPUs (AMD EPYC).", "r²SCAN single point, 8 runs: from 8 s (7 atoms, 64 k-points, spin-polarised) to 30 s (14 atoms, 128 k-points, spin-polarised, light settings) on 4 vCPUs (AMD EPYC), summing to 2.2 min.", "r²SCAN single point (14 atoms, 128 k-points, spin-polarised, light settings): 11 s on 16 vCPUs (AMD EPYC).", "r²SCAN relaxation (7 atoms, 256 k-points, 6 steps): 19 s on 4 vCPUs (AMD EPYC).", "r²SCAN single point with band energies (7 atoms, 360 k-points, bands at 157 k-points): 16 s on 4 vCPUs (AMD EPYC).", "r²SCAN single point with density of states (7 atoms, 245 k-points, 1,960-point k-mesh for the density of states): 16 s on 4 vCPUs (AMD EPYC).", "r²SCAN+SOC single point with density of states (7 atoms, 245 k-points, 1,960-point k-mesh for the density of states): 22 s on 16 vCPUs (AMD EPYC).", "Together these used 22 vCPU-minutes."]}}